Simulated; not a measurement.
{"formula": "AgIn3Sn2S8", "space_group": "R3m", "property": "electronic permittivity and Born charges", "method": {"name": "HSE06 perturbation theory, with the ions held, on the structure from r²SCAN", "program": "dft", "known_error": "In our tests of HSE06 on 19 crystals without moments, the electronic permittivity was typically 2% from the measured one, and at worst 35% too low."}, "notes": ["HSE06, or a U, can also open a gap in a crystal that is really a metal, and an insulator's response then doesn't apply to it.", "The indices and the reflectance, at normal incidence, hold well below the gap and above the vibrations, and the polarisability is by Clausius and Mossotti's relation. A single permittivity is a mean over directions, and the single index and the reflectance follow from the mean electronic permittivity. The principal indices are listed lowest first, and the birefringence is their spread.", "Tensors have x along a and y in the plane of a and b, and a Born tensor is that of the atom at its site's listed position, with a row for each direction of the field. An element's sites are numbered in the structure's order.", "The structure's stability wasn't tested in HSE06.", "The remaining notes are on the crystal's structure and ground state.", "r²SCAN puts Cu's and Ag's filled d levels too high, so such a compound's gap is typically 0.6 to 1.1 eV too narrow, and can close."], "caution": "Some of these results are doubtful; see the notes after them.", "structure": {"cell": {"a": 7.982, "c": 18.152}, "sites": [["Ag", "3a", 0, 0, 0], ["In", "9b", 0.1631, 0.8369, 0.2139], ["Sn", "3a", 0, 0, 0.3745], ["Sn", "3a", 0, 0, 0.7734], ["S", "3a", 0, 0, 0.1386], ["S", "3a", 0, 0, 0.6276], ["S", "9b", 0.143, 0.857, 0.4636], ["S", "9b", 0.1791, 0.8209, 0.9603]], "relaxed_in": "r²SCAN", "starting_structure": "a calculated one from the Alexandria database"}, "values": {"electronic_permittivity": 8.23, "refractive_index": 2.87, "principal_refractive_indices": [2.641, 2.977, 2.977], "birefringence": 0.336, "reflectance_below_the_gap": 0.233, "electronic_polarisability_Å3_per_formula_unit": 56.3, "electronic_permittivity_tensor": [[8.86, 0, 0], [0, 8.86, 0], [0, 0, 6.97]], "born_charges_e": [{"site": "Ag", "mean": 1.17, "tensor": [[1.21, 0, 0], [0, 1.21, 0], [0, 0, 1.09]]}, {"site": "In", "mean": 3.56, "tensor": [[3.98, -0.56, -0.32], [-0.56, 3.34, 0.19], [-0.28, 0.16, 3.34]]}, {"site": "Sn1", "mean": 4.49, "tensor": [[4.23, 0, 0], [0, 4.23, 0], [0, 0, 5.02]]}, {"site": "Sn2", "mean": 3.13, "tensor": [[3.42, 0, 0], [0, 3.42, 0], [0, 0, 2.54]]}, {"site": "S1", "mean": -2.17, "tensor": [[-2.2, 0, 0], [0, -2.2, 0], [0, 0, -2.1]]}, {"site": "S2", "mean": -2.45, "tensor": [[-1.89, 0, 0], [0, -1.89, 0], [0, 0, -3.57]]}, {"site": "S3", "mean": -2.79, "tensor": [[-3.56, 0.81, -0.71], [0.81, -2.63, 0.41], [0.26, -0.15, -2.17]]}, {"site": "S4", "mean": -2.16, "tensor": [[-2.16, 0, -0.14], [0, -2.16, 0.08], [-0.17, 0.1, -2.16]]}]}, "ground_state": {"method": "r²SCAN", "program": "dft", "energy_above_hull_meV_per_atom": 57, "magnetic_order": "none"}, "notes_on_the_results": {"notes": ["The DFT code puts the error of ε∞ from its k-points at 0.092, or 1.1% of its mean, which is within the 5% that we allow.", "The crystal has no gap in r²SCAN, and a separate run found one of 0.20 eV in HSE06. Band gap in HSE06, with spin–orbit coupling: 0.18 eV, against 0.20 eV without it. With it the least direct gap is 1.25 eV.", "Where the gap without exact exchange is narrow or closed, as it is here, HSE06's electronic permittivity can be far off."]}, "run_times": {"this_property": ["HSE06 single point (14 atoms, 3×3×3 k-mesh): 43 s on 16 vCPUs (Intel Xeon).", "HSE06 DFPT permittivity and Born charges with their ground state (14 atoms, 3×3×3 k-mesh, 8×8×8 k-mesh for the field's response in a reduced basis, 2×2×2 k-mesh for the exact exchange in that response): 18 min on 32 vCPUs (Intel Xeon).", "Together these used 9.8 vCPU-hours."]}}